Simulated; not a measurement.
{"formula": "LiMgGaF6", "space_group": "P4_2nm", "property": "relaxed structure and formation energy", "method": {"name": "r²SCAN", "program": "dft", "known_error": "On oxides and halides in our tests, it missed measured formation enthalpies by 0.07 eV per atom and volumes by 1% on average. Its competing phases and elements may have used any of our builds. Put on one zero, their energies agreed within 0.13 meV per atom in nine of ten, but about one magnetic run in fifty ended in another state."}, "notes": ["A learned potential took the relaxation's first steps, and DFT finished it. No distortion of lower symmetry was looked for, except any that an order of spins or orbitals brings, so the crystal may be unstable against one.", "The hull is built from a list of measured and predicted phases of these elements, in the same method. Most of those were relaxed by a learned potential and then loosely by DFT, which in a few left the potential's cell as it was.", "A label such as F1 counts that element's sites, in the structure's order.", "The formation energy is relative to bcc Li, hcp Mg, α-Ga and F₂ molecules.", "Our list of phases has no other structure of this formula, so none was compared.", "The gap of a halide in r²SCAN is typically 25 to 35% too narrow, by our tests."], "values": {"formation_energy_eV_per_atom": -3.304, "energy_above_hull_meV_per_atom": 0, "cohesive_energy_eV_per_atom": 4.57, "band_gap_eV": 7.25, "gap_is_direct": true, "least_direct_gap_eV": 7.25, "density_g_per_cm3": 3.78, "volume_Å3_per_atom": 10.49, "magnetic_order": "none", "dimensions_of_bonding": 3, "is_polar": true, "nearest_neighbours_Å": {"Ga–F": 1.89, "Mg–F": 1.98, "Li–F": 2.01}, "neighbours": {"Li": "6 F (2 at 2.01 and 4 at 2.03 Å) [LiF₆ octahedron, angles 78 to 99°]", "Mg": "6 F (4 at 1.98 and 2 at 2.01 Å) [MgF₆ octahedron, angles 77 to 99°]", "Ga": "6 F (2 at 1.89 and 4 at 1.90 Å) [GaF₆ octahedron, angles 82 to 97°]", "F1": "1 Ga at 1.90 Å, 1 Li at 2.01 Å and 1 Mg at 2.01 Å", "F2": "1 Ga at 1.89 Å, 1 Mg at 1.98 Å and 1 Li at 2.03 Å", "F3": "1 Ga at 1.90 Å, 1 Mg at 1.98 Å and 1 Li at 2.03 Å"}, "shortest_distances_of_other_pairs_Å": {"Li–Mg": 2.96, "Li–Ga": 2.98, "Mg–Ga": 3.01}, "lowest_mixture_of_other_formulas": [{"formula": "LiGaF4", "space_group": "P2_1/c", "share_of_atoms": 0.667, "formation_energy_eV_per_atom": -3.013, "structure_is_by_analogy": true}, {"formula": "MgF2", "space_group": "P4_2/mnm", "share_of_atoms": 0.333, "formation_energy_eV_per_atom": -3.835, "structure_is_from": "the Materials Project"}], "energy_above_that_mixture_meV_per_atom": -17}, "structure": {"cell": {"a": 4.594, "c": 8.95}, "sites": [["Li", "2a", 0, 0, 0], ["Mg", "2a", 0, 0, 0.3302], ["Ga", "2a", 0, 0, 0.6666], ["F", "4c", 0.1915, 0.1915, 0.5059], ["F", "4c", 0.1959, 0.1959, 0.8231], ["F", "4c", 0.208, 0.208, 0.1688]], "relaxed_in": "r²SCAN", "before_relaxation": {"source": "a calculated one from the Alexandria database", "space_group": "P4_2nm", "cell": {"a": 4.676, "c": 9.113}, "sites": [["Li", "2a", 0, 0, 0], ["Mg", "2a", 0, 0, 0.3302], ["Ga", "2a", 0, 0, 0.6666], ["F", "4c", 0.1901, 0.1901, 0.5057], ["F", "4c", 0.1959, 0.1959, 0.8226], ["F", "4c", 0.2079, 0.2079, 0.1697]]}}, "notes_on_the_results": {"notes": ["Through its 6 F, Li shares edges with 1 Mg and 1 Ga, and corners with 4 Mg and 4 Ga. Through its 6 F, Mg shares edges with 1 Li and 1 Ga, and corners with 4 Li and 4 Ga. Through its 6 F, Ga shares edges with 1 Li and 1 Mg, and corners with 4 Li and 4 Mg.", "The relaxed crystal is itself among the listed phases, one from Alexandria.", "No moments survive from a start with parallel spins.", "The band gap is direct, at Γ."]}, "run_times": {"relaxation_and_ground_state": ["The learned potential PET-MAD, first guess at the structure, which DFT may not use (18 atoms): 10 s on 4 vCPUs (Intel Xeon).", "r²SCAN single point, 2 runs (18 atoms): 7 s (75 k-points, spin-polarised) and 10 s (192 k-points) on 4 vCPUs (AMD EPYC 9R45).", "r²SCAN relaxation (18 atoms, 75 k-points, 4 steps): 18 s on 4 vCPUs (Intel Xeon Platinum 8488C).", "r²SCAN single point with band energies, 2 runs (18 atoms, 75 k-points): 13 s (bands at 3 k-points) and 26 s (bands at 58 k-points) on 4 vCPUs (Intel Xeon).", "Together these used 5.6 vCPU-minutes."]}}